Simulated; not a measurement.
{"formula": "CuSCN", "space_group": "Pbca", "property": "the gap, split-off energies, and Rashba and valley splittings of an insulator", "method": {"name": "a study of the band edges with spin–orbit coupling, starting from the crystal as relaxed in r²SCAN", "program": "dft", "settings": {"functional": "r2SCAN"}, "run_in": "r²SCAN with spin–orbit coupling", "as_run": ["The DFT code calculated the crystal again in r²SCAN with spin–orbit coupling, self-consistently and with no atom moved."], "in_general": "The DFT code finds the band edges self-consistently with spin–orbit coupling, on the ground state's structure. A Rashba or other linear coefficient is half the slope at which the spins' branches part, from where time reversal joins them. In r²SCAN, split-off energies lie typically 5% under the measurements in Carrier and Wei (arXiv:cond-mat/0403409). One giant Rashba splitting matches Sakano's photoemission (arXiv:1205.3005). The gaps are too narrow. The DFT code gives the levels and spins. Our own scripts take their differences and slopes, and take the crystal field out of a split-off energy by Hopfield's model."}, "notes": ["The DFT code calculated the crystal again in r²SCAN with spin–orbit coupling, self-consistently and with no atom moved.", "The crystal has an inversion, which with time reversal keeps every level twofold, so no band's spins are split."], "values": {"band_gap_with_spin–orbit_coupling_in_r²SCAN_in_eV": 2.58, "split-off_energy_of_the_valence_edge_in_r²SCAN_in_eV": null, "spin_splitting_at_the_valence_edge_in_r²SCAN_in_meV": 0, "linear_coefficient_of_the_valence_edge's_spin_splitting_in_r²SCAN_in_eV_Å": 0, "share_of_Rashba's_pattern_in_the_valence_edge's_spins_in_r²SCAN_in_%": 0, "share_of_the_valence_edge's_spins_on_one_axis_in_r²SCAN_in_%": null, "overall_share_of_the_valence_edge's_spins_on_one_axis_in_r²SCAN_in_%": null, "split-off_energy_of_the_conduction_edge_in_r²SCAN_in_eV": null, "spin_splitting_at_the_conduction_edge_in_r²SCAN_in_meV": 0, "linear_coefficient_of_the_conduction_edge's_spin_splitting_in_r²SCAN_in_eV_Å": 0, "share_of_Rashba's_pattern_in_the_conduction_edge's_spins_in_r²SCAN_in_%": 0, "share_of_the_conduction_edge's_spins_on_one_axis_in_r²SCAN_in_%": null, "overall_share_of_the_conduction_edge's_spins_on_one_axis_in_r²SCAN_in_%": null, "valley_splitting_of_the_valence_edge_in_r²SCAN_in_meV": 0}, "structure": {"cell": {"a": 6.581, "b": 10.969, "c": 7.146}, "sites": [["Cu", "8c", 0.1411, 0.1858, 0.1534], ["C", "8c", 0.1379, 0.5755, 0.7956], ["N", "8c", 0.1186, 0.0221, 0.2336], ["S", "8c", 0.1698, 0.7149, 0.8814]], "relaxed_in": "r²SCAN", "starting_structure": "a calculated one from the Materials Project"}, "notes_on_the_results": {"notes": ["Band gap with the coupling: 2.58 eV, indirect, from Γ to a point near k = (0, 0.5, 0.42), against 2.59 eV without it. At the valence edge's k-point the direct gap is only 96 meV wider. Here k is in the reciprocal axes of the conventional cell.", "Without the coupling, neither edge is a threefold level that lies clear of the other bands, so no split-off energy is given."]}, "run_times": {"this_calculation": ["r²SCAN+SOC single point with band energies (32 atoms, 24 k-points, with a search for the band edges over many further k-points): 28 s on 16 vCPUs (AMD EPYC)."]}}